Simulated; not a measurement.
{"formula": "YZrBi", "space_group": "P4/nmm", "property": "plasma frequency and Fermi velocity", "method": {"name": "r²SCAN+rVV10", "program": "The DFT code and BoltzTraP2 26.3.1", "known_error": "In our tests on 28 metals, its plasma frequencies missed the measured ones by 13% in the median and were mostly too high, most of all in the magnets Fe and FeSn, at 1.7 and 2.6 times the measured."}, "notes": ["BoltzTraP2 interpolated the bands from 324 irreducible k-points. The sums over the Fermi surface are at 300 K, without spin–orbit coupling. The plasma frequency is Drude's, unscreened. All electrons are taken to have one mean free path λ, which isn't calculated. Correlations that make electrons heavier are left out.", "These are the figures of the magnetic order that is given, and can change much with that order.", "The remaining notes are on the crystal's structure and ground state.", "r²SCAN+rVV10 can give a metal moments that are too large, or that the real one lacks, and can choose the wrong order."], "caution": "The crystal's structure or ground state is in some doubt; see the notes after the results.", "structure": {"origin_choice": 2, "cell": {"a": 4.341, "c": 8.4}, "sites": [["Y", "2c", 0.25, 0.25, 0.353], ["Zr", "2a", 0.75, 0.25, 0], ["Bi", "2c", 0.25, 0.25, 0.7356]], "relaxed_in": "r²SCAN+rVV10", "starting_structure": "a calculated one from the Alexandria database"}, "values": {"plasma_frequency_eV": 3.25, "rms_fermi_velocity_1e5_m_per_s": 3.66, "resistivity_times_mean_free_path_1e-16_ohm_m2": 19.4, "lowest_plasma_frequency_eV": 1.82, "highest_plasma_frequency_eV": 3.77, "resistivity_times_mean_free_path_along_best_axis_1e-16_ohm_m2": 14.8, "resistivity_times_mean_free_path_along_worst_axis_1e-16_ohm_m2": 51.6, "spin_polarisation_of_current_percent": 17}, "ground_state": {"method": "r²SCAN+rVV10", "program": "dft", "energy_above_hull_meV_per_atom": 39, "magnetic_order": "ferromagnetic", "kind_of_order_is_decided_in_this_method": false}, "notes_on_the_results": {"notes": ["The plasma frequency is 3.77 eV in the ab plane and 1.82 along c, with a root mean square of 3.25.", "The resistivity times λ is 14.8 × 10⁻¹⁶ Ω m² in the ab plane and 51.6 along c, with a harmonic mean of 19.4.", "The mean plasma frequency is 2.49 eV for the majority spin and 2.09 eV for the minority spin, which add in squares. In these sums the two spins have 0.28 and 0.52 states per eV and atom, with root-mean-square velocities of 4.75 and 2.92 × 10⁵ m/s. With one relaxation time, the current's spin polarisation is 17%, in favour of the majority spin.", "The remaining notes are on the crystal's structure and ground state.", "The magnetic order is undecided, since a rougher run with opposed spins, which are slight within the atomic spheres, ended near or below parallel spins and wasn't followed up."]}, "run_times": {"this_property": ["r²SCAN+rVV10 single point with band energies, 5 runs (6 atoms, 512 k-points, spin-polarised): from 11 s (bands at 60 k-points) to 20 s (bands at 320 k-points) on 16 vCPUs (AMD EPYC), summing to 79 s.", "BoltzTraP2, band interpolation and Boltzmann transport, 3 runs (6 atoms, 8 bands): from 5 s (60 irreducible k-points) to 5 s (324 irreducible k-points) on 4 vCPUs (AMD EPYC), summing to 15 s.", "Together these used 22 vCPU-minutes."]}}